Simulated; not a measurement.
{"material": "amorphous Hf₆₃Zn₃₇ oxide", "family": "optical oxide films and glasses", "design": {"base": "Hf", "second": "Zn", "second_percent": 37, "third": null, "third_percent": 0, "fourth": null, "fourth_percent": 0}, "nominal_atomic_percent": {"Hf": 23.95, "O": 61.98, "Zn": 14.07}, "method": "One cell of this glass, which learned potentials quenched from the melt and DFT then relaxed. One cell's values scatter about the glass's. Springs kept the hot anions from pairing. So fast a quench leaves more disorder than a real glass has, and the composition may really crystallise or unmix. VASP then calculated the cells in r²SCAN+rVV10 at one k-point, without spin. A cell counts as relaxed if no force is over 0.15 eV/Å. A learned potential proposes how the ions follow a strain or a field, and directions in which it slides are pinned. That can leave one cell's modulus a fifth too high. The moduli are Voigt's averages, an upper bound. Neighbours are counted within 1.32 times the cation's usual distance to its three nearest anions, and their means are over the cations. The mean bond length averages each kind of bond's median. The formation energy is from the elements' crystals and molecules, whose runs had their own cutoff and k-meshes, with no correction. The electrons' responses are plain r²SCAN's. The spectrum is of independent electrons on a finer mesh, with the empty bands raised by HSE06's shift. Tauc's line is fitted where α is 30,000 to 200,000 per cm, and no gap is given where it ends well below the cells' lowest transitions. The index is at 633 nm, from ε∞ in a finite field, with that spectrum's dispersion.", "check_against_measurements": {"summary": "Against measurements on dense films and bulk glasses of oxides and oxynitrides, this method's mean error, and its root-mean-square error in a change, were: density 1% low and 5% (45 cases); Young's modulus 18% low and 21% (29 cases); index 1% high and 3% (34 cases); dielectric constant κ 3% low and 37% (76 cases); Tauc gap 13% low and 23% (31 cases, and 1 with no value). Over amorphous materials of all sorts, they were 1% high and 2% for 50 bond lengths, and 1% high and 13% for 53 coordination numbers. No formation energy or thermal conductivity was compared.", "properties": {"density": {"bar": "met", "least_change_taken_as_resolved": "12%"}, "Young's modulus": {"bar": "missed, with an error in a change of 21% (23% among films), against a bar of 11% and 64% for predicting no change", "least_change_taken_as_resolved": "26%"}, "refractive index": {"bar": "missed, with an error in a change of 4.1% among films, against a bar of 3.5% and 19% for predicting no change", "least_change_taken_as_resolved": "7%"}, "dielectric constant κ": {"bar": "missed, with an error in a change of 37% (45% among films), against a bar of 15% and 90% for predicting no change", "least_change_taken_as_resolved": "57%"}, "Tauc gap": {"bar": "missed, with an error in a change of 23%, against a bar of 9% and 39% for predicting no change", "least_change_taken_as_resolved": "26%"}, "mean bond length": {"bar": "missed, with an error in a change of 2.7% among films, against a bar of 2% and 22% for predicting no change", "least_change_taken_as_resolved": "4%"}, "mean coordination number": {"bar": "missed, with an error in a change of 13% (15% among films), against a bar of 10% and 69% for predicting no change", "least_change_taken_as_resolved": "17%"}}}, "atoms_in_the_cell": {"Hf": 24, "O": 62, "Zn": 14}, "density_g_per_cm3": 8.147, "youngs_modulus_gpa": 108.48, "mean_coordination": 5.579, "mean_bond_length_angstrom": 2.081, "formation_energy_ev_per_atom": -3.064, "static_dielectric_constant": 15.84, "refractive_index": 2.03, "tauc_gap_ev": 4.806, "bulk_modulus_gpa": 95.985, "shear_modulus_gpa": 41.353, "electronic_dielectric_constant": 3.999, "hse06_gap_between_levels_at_gamma_ev": 4.557, "failures": [], "structure_from_the_learned_potential": {"cubic_cell_side_angstrom": 10.831, "positions_angstrom": {"Hf": [[0.717, 0.847, 0.599], [5.786, 8.277, 9.876], [3.864, 0.569, 1.689], [7.536, 5.539, 9.933], [10.763, 9.491, 5.956], [8.671, 3.223, 1.006], [3.849, 1.614, 8.82], [0.664, 8.624, 2.371], [8.37, 0.491, 6.305], [4.915, 5.16, 8.132], [2.662, 10.8, 4.945], [1.631, 3.429, 5.83], [5.629, 5.996, 1.745], [7.006, 0.59, 3.273], [8.747, 7.445, 7.475], [9.609, 4.176, 7.417], [8.674, 3.614, 4.609], [3.457, 9.124, 7.608], [3.305, 6.603, 4.812], [2.895, 6.392, 10.667], [10.55, 6.855, 10.483], [6.306, 6.064, 4.879], [6.98, 2.538, 8.318], [1.508, 3.803, 9.117]], "O": [[2.064, 10.093, 1.172], [1.743, 9.931, 6.639], [10.504, 10.509, 1.888], [9.389, 5.722, 8.694], [4.987, 7.891, 4.623], [9.166, 5.425, 0.423], [5.086, 3.391, 9.04], [10.574, 2.923, 8.654], [7.21, 6.594, 3.077], [9.169, 9.937, 4.724], [3.675, 8.024, 9.529], [7.237, 7.249, 8.746], [2.294, 1.829, 1.827], [3.089, 10.616, 8.952], [5.457, 8.878, 7.925], [6.837, 4.179, 4.655], [4.277, 7.388, 1.217], [4.879, 9.911, 0.532], [1.283, 4.861, 0.014], [6.97, 7.168, 0.503], [5.318, 1.386, 2.738], [2.135, 2.17, 10.08], [9.667, 8.146, 9.268], [10.167, 7.384, 3.585], [3.691, 10.239, 3.334], [2.346, 1.886, 4.857], [10.538, 3.244, 5.604], [10.444, 2.455, 0.916], [4.749, 5.573, 6.182], [4.716, 5.664, 3.524], [9.131, 5.379, 5.788], [10.72, 0.046, 9.822], [1.4, 7.339, 0.969], [10.416, 0.636, 6.443], [2.861, 7.421, 6.624], [2.65, 2.798, 7.55], [6.978, 4.686, 7.968], [4.772, 1.589, 10.806], [4.162, 10.261, 6.113], [3.064, 5.179, 8.904], [2.268, 7.755, 3.553], [10.69, 7.517, 6.495], [7.313, 9.574, 2.671], [0.797, 4.801, 7.361], [7.321, 9.728, 10.318], [5.564, 1.206, 7.923], [1.336, 7.043, 9.345], [7.661, 1.505, 1.413], [9.807, 8.019, 1.19], [6.722, 0.023, 5.233], [7.436, 7.599, 5.785], [8.642, 1.597, 4.145], [6.669, 4.454, 0.876], [8.24, 0.866, 8.353], [8.203, 2.698, 6.646], [3.84, 4.761, 0.961], [1.769, 5.198, 4.858], [8.016, 3.347, 9.877], [5.353, 6.098, 9.849], [8.921, 9.459, 7.187], [9.097, 4.223, 2.783], [0.889, 9.994, 4.156]], "Zn": [[8.201, 8.358, 4.036], [8.991, 9.985, 9.334], [5.108, 3.437, 0.29], [1.353, 6.673, 7.529], [10.814, 6.186, 4.95], [2.235, 3.586, 1.181], [3.033, 9.478, 10.556], [6.443, 0.455, 0.195], [10.52, 1.079, 8.284], [8.043, 8.779, 1.077], [4.086, 8.455, 2.821], [9.036, 6.205, 2.314], [10.1, 0.4, 3.552], [5.859, 9.193, 5.906]]}}, "structure_relaxed_by_dft": {"cubic_cell_side_angstrom": 10.806, "positions_angstrom": {"Hf": [[0.705, 0.838, 0.624], [5.783, 8.26, 9.855], [3.854, 0.585, 1.68], [7.544, 5.524, 9.923], [10.722, 9.449, 5.948], [8.656, 3.213, 0.998], [3.836, 1.621, 8.787], [0.688, 8.605, 2.368], [8.331, 0.486, 6.291], [4.94, 5.202, 8.129], [2.645, 10.763, 4.937], [1.619, 3.423, 5.803], [5.628, 5.981, 1.724], [6.976, 0.577, 3.273], [8.714, 7.413, 7.467], [9.554, 4.15, 7.416], [8.654, 3.59, 4.603], [3.415, 9.105, 7.61], [3.309, 6.587, 4.771], [2.912, 6.391, 10.63], [10.564, 6.833, 10.464], [6.301, 6.029, 4.872], [6.95, 2.527, 8.299], [1.512, 3.818, 9.063]], "O": [[2.049, 10.074, 1.199], [1.717, 9.907, 6.652], [10.452, 10.493, 1.892], [9.368, 5.707, 8.689], [4.998, 7.869, 4.59], [9.164, 5.404, 0.434], [5.062, 3.407, 9.013], [10.563, 2.905, 8.619], [7.204, 6.57, 3.067], [9.127, 9.895, 4.718], [3.692, 8.009, 9.507], [7.146, 7.17, 8.679], [2.263, 1.822, 1.821], [3.061, 10.609, 8.955], [5.433, 8.884, 7.921], [6.809, 4.14, 4.653], [4.285, 7.378, 1.212], [4.857, 9.883, 0.552], [1.244, 4.911, 10.767], [6.991, 7.138, 0.492], [5.312, 1.41, 2.71], [2.174, 2.228, 10.075], [9.577, 8.101, 9.282], [10.151, 7.363, 3.59], [3.7, 10.243, 3.336], [2.337, 1.876, 4.847], [10.499, 3.23, 5.584], [10.45, 2.485, 0.891], [4.747, 5.591, 6.174], [4.72, 5.634, 3.51], [9.077, 5.361, 5.792], [10.718, 0.039, 9.799], [1.432, 7.329, 0.967], [10.379, 0.635, 6.398], [2.861, 7.415, 6.579], [2.633, 2.794, 7.52], [6.979, 4.658, 7.937], [4.784, 1.571, 10.758], [4.135, 10.215, 6.113], [3.055, 5.21, 8.836], [2.288, 7.759, 3.528], [10.645, 7.482, 6.503], [7.26, 9.539, 2.648], [0.773, 4.798, 7.324], [7.301, 9.692, 10.304], [5.533, 1.218, 7.858], [1.351, 7.124, 9.307], [7.677, 1.489, 1.428], [9.823, 7.997, 1.193], [6.689, 0.012, 5.224], [7.414, 7.578, 5.782], [8.595, 1.578, 4.17], [6.659, 4.422, 0.871], [8.217, 0.864, 8.353], [8.174, 2.675, 6.63], [3.802, 4.751, 0.942], [1.772, 5.183, 4.822], [8.032, 3.353, 9.835], [5.316, 6.077, 9.897], [8.905, 9.429, 7.184], [9.08, 4.19, 2.775], [0.887, 9.947, 4.15]], "Zn": [[8.167, 8.323, 4.015], [8.972, 9.969, 9.313], [5.077, 3.43, 0.277], [1.372, 6.651, 7.506], [10.776, 6.156, 4.959], [2.182, 3.582, 1.14], [3.005, 9.445, 10.544], [6.429, 0.434, 0.231], [10.519, 1.056, 8.248], [8.061, 8.753, 1.077], [4.159, 8.472, 2.811], [9.04, 6.183, 2.312], [10.071, 0.395, 3.575], [5.847, 9.157, 5.916]]}}, "run_times": ["melt and quench on the learned potential PET-MAD-S 1.6 (with VASP's single points, to correct its pressure), 6 runs (100 atoms): 5,203 to 7,448 s each on 4 vCPUs (AMD EPYC, Intel Xeon).", "r²SCAN+rVV10 relaxation in VASP, 6 runs (100 atoms): 649 to 3,027 s each on 16 vCPUs (AMD EPYC, Intel Xeon).", "r²SCAN response to a field in VASP, 4 runs (100 atoms): 1,301 to 2,382 s each on 16 vCPUs (AMD EPYC, Intel Xeon).", "r²SCAN+rVV10 force constants in VASP, 4 runs (100 atoms): 1,797 to 2,165 s each on 16 vCPUs (AMD EPYC, Intel Xeon).", "r²SCAN+rVV10 elastic constants in VASP, 5 runs (100 atoms): 2,096 to 8,221 s each on 16 vCPUs (AMD EPYC, Intel Xeon).", "HSE06 levels in VASP, 4 runs (100 atoms): 241 to 353 s each on 16 vCPUs (AMD EPYC, Intel Xeon).", "r²SCAN optical spectrum in VASP, 4 runs (100 atoms): 701 to 917 s each on 16 vCPUs (AMD EPYC, Intel Xeon).", "r²SCAN+rVV10 elastic constants in VASP, with no result: 2,331 s on 16 vCPUs (Intel Xeon)."]}